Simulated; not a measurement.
{"material": "P6₃/mmc Nb₄AlC₃(0001) on Pmmn Cu₃Al(001)", "family": "joints between two conductors", "design": {"substrate": "Cu3Al", "film": "Nb4AlC3", "fit": 1}, "method": "One abrupt interface between two stoichiometric slabs in vacuum, at 0 K, with the film strained to the substrate. Indices are on the axes of each space group's standard setting. Each crystal was relaxed beforehand in r²SCAN+rVV10 in VASP. The learned potential PET-MAD ranked its faces and endings, and with D3 chose the arrangement, and but for magnetic metals and some other magnets set the film's thinning and inner displacements and each slab's far face, which DFT holds as they are. r²SCAN+rVV10 in our DFT code (PAW, 480 eV, dipole correction) relaxed up to 6 Å on each side of the interface, and the same atoms of each slab alone, for up to three pairs of endings. The values are those of the pair with the highest work of separation less the cost of its two cuts, which is the potential's less what the bare slabs gain in DFT.", "check_against_measurements": {"summary": "The works were compared with published values for 30 pairs. The 6 pairs of solid elements, whose values rest on estimated surface energies, were 0.27 J/m² off (root mean square), but the 24 of a metal on a carbide, nitride or boride, mostly measured as liquid drops and then raised by 28% (the median by which the solid metals' calculated surface energies exceed their liquids' measured surface tensions), were 1.3 J/m² too high on average, and their differences hardly beat predicting none (1.15 against 1.26 J/m²). The work functions of 41 faces, nearly all of elements, were 0.31 eV off, and 0.11 eV too low on average. Works between other compounds, and the distance, are unchecked. About a fifth of the library was added after this comparison: most of its magnets, ordered alloys and semimetals, every crystal of over 24 atoms, and those with Pr, Nd or a noble gas.", "properties": {"work of separation": {"bar": "missed, with an error in a change of 1.18 J/m², against a bar of 0.45 and 1.44 for predicting no change", "least_change_taken_as_resolved": "1.45 J/m²"}, "contact potential": {"bar": "missed, with an error in a change of 0.41 eV, against a bar of 0.30 and 0.82 for predicting no change", "least_change_taken_as_resolved": "0.45 eV"}}}, "warnings": ["Nothing tests how far the two crystals would react in time, or whether this interface could be grown. Other faces, endings or oxygen contents can give very different values."], "substrate": {"formula": "Cu3Al", "space_group": "Pmmn", "lattice_lengths_A": [4.175, 5.096, 4.498], "face": "(001)", "cells_in_the_ending": 1, "outer_planes_before_relaxing": "Cu₂, CuAl at 0.8 Å, CuAl at 2.3 Å", "on_the_relaxed_bare_face": "each element's outermost atom lies at a depth of 0.0 Å for Cu and 0.5 Å for Al", "bare_work_function_eV": 4.84}, "film": {"formula": "Nb4AlC3", "space_group": "P6_3/mmc", "lattice_lengths_A": [3.135, 3.135, 24.262], "face": "(0001)", "cells_in_the_ending": 1, "outer_planes_before_relaxing": "Nb, C at 1.2 Å, Nb at 2.5 Å", "on_the_relaxed_bare_face": "each element's outermost atom lies at a depth of 0.0 Å for Nb, 1.1 Å for C and 9.8 Å for Al", "note": "The lattice lengths are the unstrained crystal's, and the bare levels the strained film's.", "bare_work_function_eV": 4.61}, "fit": "10 cells of Nb₄AlC₃(0001) on 4 of Cu₃Al(001), with [5-4-10] along [100], in 85.1 Å² and 176 atoms; the film is strained by +3.0% and −2.9% in the plane and +0.2% along its normal", "values": {"work_of_separation_J_per_m2": 3.91, "shortest_distance_across_A": 2.49, "contact_potential_eV": -0.23}, "standard_errors": {"work_of_separation_J_per_m2": 0.05, "contact_potential_eV": 0.14}, "definitions": {"work_of_separation_J_per_m2": "The energy to part the interface into two relaxed slabs, with the film still strained.", "shortest_distance_across_A": "The shortest distance between an atom of the substrate and one of the film.", "contact_potential_eV": "The film's work function less the substrate's, on the bare faces that join.", "standard_errors": "Rough allowances for tied endings, a field in a slab, charge in r²SCAN's bands or a semimetal's gap on the k-mesh. They aren't statistical, and leave out the method's own error."}, "search": ["the learned potential PET-MAD, with D3's dispersion, relaxed 32 placings of 4 pairs of endings, and has a work of separation of 4.44 J/m² for this one", "Cu₃Al ends, before relaxing and in one cell of its face, in Cu₂, CuAl at 0.8 Å, CuAl at 2.3 Å", "Nb₄AlC₃ ends, before relaxing and in one cell of its face, in Nb, C at 1.2 Å, Nb at 2.5 Å"], "other_endings": ["in the same DFT with Cu₃Al ending in CuAl, Cu₂ at 0.8 Å, Cu₂ at 2.2 Å, which ranks 0.12 J/m² behind: contact potential +0.06 eV and work of separation 3.81 J/m², with a bare work function of 4.55 eV for Cu₃Al and Nb–Cu nearest across (its joined cell's furthest atom, of Al, moved 0.37 Å)", "in the same DFT with Nb₄AlC₃ ending in Al, Nb at 2.3 Å, which ranks 0.74 J/m² behind: contact potential −0.49 eV and work of separation 3.22 J/m², with a bare work function of 4.34 eV for Nb₄AlC₃ and Al–Cu nearest across (its joined cell's furthest atom, of Cu, moved 0.38 Å)", "another pair of endings ties with the first, in this ranking or in the potential's alone, so its values could have come first"], "bonding": "shortest distance across 2.49 Å (Nb–Cu, the film's atom first); contacts within 1.17 times their covalent radii and 0.7 Å of both atoms' shortest: Nb–Cu 30.5 per nm² at 2.49–3.27 Å, Nb–Al 7.0 per nm² at 2.89–3.19 Å", "structure": {"cell_A": [[-8.35, 0.0, 0.0], [-4.175, -10.192, 0.0], [0.0, 0.0, 38.4]], "symbols": "Cu Cu Cu Al Al Cu Cu Cu Cu Cu Cu Al Al Cu Cu Cu Cu Cu Cu Al Al Cu Cu Cu Cu Cu Cu Al Al Cu Cu Cu Cu Cu Cu Al Al Cu Cu Cu Cu Cu Cu Al Al Cu Cu Cu Cu Cu Cu Al Al Cu Cu Cu Cu Cu Cu Al Al Cu Cu Cu Cu Cu Cu Al Al Cu Cu Cu Cu Cu Cu Al Al Cu Cu Cu Cu Cu Cu Al Al Cu Cu Cu Cu Cu Cu Al Al Cu Cu Cu Al Nb C Nb C Nb C Nb Al Nb C Nb C Nb C Nb Al Nb C Nb C Nb C Nb Al Nb C Nb C Nb C Nb Al Nb C Nb C Nb C Nb Al Nb C Nb C Nb C Nb Al Nb C Nb C Nb C Nb Al Nb C Nb C Nb C Nb Al Nb C Nb C Nb C Nb Al Nb C Nb C Nb C Nb", "substrate_atoms": 96, "positions_from_the_learned_potential_A": [[-6.26, -3.83, 7.44], [-6.26, -1.27, 7.44], [-8.35, -5.1, 8.04], [-8.35, -2.55, 7.96], [-6.26, -5.1, 9.58], [-6.26, -2.55, 9.59], [-8.35, -3.81, 10.28], [-8.35, -1.28, 10.28], [-6.26, -3.82, 11.76], [-6.26, -1.28, 11.76], [-8.35, -5.1, 12.49], [-8.35, -2.55, 12.51], [-6.26, -5.1, 13.96], [-6.26, -2.55, 13.97], [-8.36, -3.82, 14.67], [-8.36, -1.27, 14.68], [-6.26, -3.81, 16.11], [-6.25, -1.23, 16.15], [-8.39, -5.06, 16.82], [-8.35, -2.53, 16.82], [-6.32, -5.11, 18.19], [-6.17, -2.52, 18.27], [-8.12, -3.71, 18.97], [-8.19, -1.24, 18.95], [-2.09, -3.83, 7.44], [-2.09, -1.27, 7.44], [-4.18, -5.1, 8.04], [-4.18, -2.55, 7.96], [-10.44, -5.1, 9.58], [-2.09, -2.55, 9.59], [-4.18, -3.81, 10.28], [-4.18, -1.28, 10.28], [-2.09, -3.82, 11.76], [-2.09, -1.28, 11.76], [-4.18, -5.1, 12.49], [-4.18, -2.55, 12.51], [-2.09, -5.1, 13.96], [-2.09, -2.55, 13.97], [-4.16, -3.82, 14.66], [-4.16, -1.25, 14.7], [-2.09, -3.82, 16.22], [-2.08, -1.28, 16.25], [-4.18, -5.12, 16.77], [-4.13, -2.57, 16.82], [-2.15, -5.08, 18.6], [-1.99, -2.62, 18.68], [-4.34, -3.97, 18.93], [-4.1, -1.46, 19.03], [-6.26, -8.93, 7.44], [-6.26, -6.36, 7.44], [-4.18, -0.0, 8.04], [-8.35, -7.64, 7.96], [-2.09, -0.0, 9.58], [-6.26, -7.65, 9.59], [-8.35, -8.91, 10.28], [-8.35, -6.38, 10.28], [-6.26, -8.92, 11.76], [-6.26, -6.37, 11.76], [-4.18, 0.0, 12.49], [-8.35, -7.64, 12.51], [-2.09, 0.0, 13.96], [-6.26, -7.64, 13.97], [-8.35, -8.92, 14.72], [-8.37, -6.38, 14.69], [-6.28, -8.95, 16.23], [-6.28, -6.42, 16.13], [-4.16, -0.02, 16.93], [-8.4, -7.62, 16.91], [-2.12, -0.02, 18.63], [-6.38, -7.63, 18.44], [-8.36, -8.86, 19.07], [-8.35, -6.19, 19.01], [-10.44, -8.93, 7.44], [-10.44, -6.36, 7.44], [-8.35, -0.0, 8.04], [-4.18, -7.64, 7.96], [-6.26, -0.0, 9.58], [-10.44, -7.65, 9.59], [-4.18, -8.91, 10.28], [-4.18, -6.38, 10.28], [-10.44, -8.92, 11.76], [-10.44, -6.37, 11.76], [0.0, 0.0, 12.49], [-4.18, -7.64, 12.51], [-6.26, 0.0, 13.96], [-10.44, -7.64, 13.97], [-4.18, -8.92, 14.69], [-4.17, -6.38, 14.66], [-10.43, -8.91, 16.24], [-10.45, -6.37, 16.23], [-12.51, -10.19, 16.83], [-4.18, -7.66, 16.83], [-6.14, -0.03, 18.57], [-10.48, -7.61, 18.69], [-4.23, -8.92, 18.96], [-4.39, -6.41, 18.92], [-7.81, -0.75, 30.96], [-11.28, -9.26, 28.75], [-4.73, -9.61, 27.58], [-7.78, -0.79, 26.27], [-11.25, -9.31, 24.95], [-4.68, -9.65, 23.58], [-7.74, -0.85, 22.24], [-11.17, -9.34, 21.13], [-1.96, -2.79, 30.96], [-1.26, -1.11, 28.75], [-3.06, -1.46, 27.58], [-1.93, -2.83, 26.27], [-1.21, -1.15, 24.93], [-3.02, -1.5, 23.63], [-1.87, -2.87, 22.34], [-1.23, -1.2, 21.13], [-4.89, -1.77, 30.96], [-4.18, -0.09, 28.75], [-5.98, -0.44, 27.58], [-4.86, -1.81, 26.27], [-4.15, -0.13, 24.95], [-5.96, -0.51, 23.62], [-4.84, -1.87, 22.31], [-4.1, -0.15, 21.23], [-9.9, -5.84, 30.96], [-9.19, -4.16, 28.75], [-2.64, -4.52, 27.58], [-9.87, -5.89, 26.27], [-9.15, -4.21, 24.94], [-2.61, -4.56, 23.64], [-9.83, -5.95, 22.36], [-9.17, -4.29, 21.17], [-4.47, -4.82, 30.96], [-3.76, -3.15, 28.75], [-5.56, -3.5, 27.58], [-4.44, -4.87, 26.27], [-3.74, -3.19, 24.94], [-5.54, -3.56, 23.57], [-4.41, -4.91, 22.24], [-3.63, -3.18, 21.19], [-7.39, -3.81, 30.96], [-6.69, -2.13, 28.75], [-8.49, -2.48, 27.58], [-7.36, -3.85, 26.27], [-6.65, -2.18, 24.94], [-8.43, -2.53, 23.58], [-7.32, -3.89, 22.22], [-6.59, -2.19, 21.02], [-4.05, -7.88, 30.96], [-3.35, -6.2, 28.75], [-5.15, -6.56, 27.58], [-4.02, -7.93, 26.27], [-3.33, -6.25, 24.95], [-5.12, -6.59, 23.56], [-3.99, -7.97, 22.25], [-3.23, -6.28, 21.14], [-6.97, -6.86, 30.96], [-6.27, -5.18, 28.75], [-8.07, -5.54, 27.58], [-6.94, -6.91, 26.27], [-6.22, -5.23, 24.94], [-8.0, -5.57, 23.61], [-6.9, -6.94, 22.25], [-6.22, -5.28, 21.01], [-6.56, -9.92, 30.96], [-5.85, -8.24, 28.75], [-7.65, -8.59, 27.58], [-6.53, -9.96, 26.27], [-5.8, -8.28, 24.94], [-7.59, -8.63, 23.63], [-6.47, -10.0, 22.32], [-5.81, -8.34, 21.08], [-9.48, -8.9, 30.96], [-8.77, -7.22, 28.75], [-10.57, -7.57, 27.58], [-9.45, -8.94, 26.27], [-8.74, -7.26, 24.94], [-10.56, -7.62, 23.64], [-9.43, -9.01, 22.37], [-8.73, -7.34, 21.22]], "relaxed_positions_A": [[-6.26, -3.83, 7.44], [-6.26, -1.27, 7.44], [-8.35, -5.1, 8.04], [-8.35, -2.55, 7.96], [-6.26, -5.1, 9.58], [-6.26, -2.55, 9.59], [-8.35, -3.81, 10.28], [-8.35, -1.28, 10.28], [-6.26, -3.82, 11.76], [-6.26, -1.28, 11.76], [-8.35, -5.1, 12.49], [-8.35, -2.55, 12.51], [-6.26, -5.1, 13.96], [-6.26, -2.55, 13.97], [-8.37, -3.82, 14.68], [-8.36, -1.26, 14.71], [-6.26, -3.8, 16.13], [-6.24, -1.23, 16.19], [-8.4, -5.06, 16.85], [-8.36, -2.53, 16.86], [-6.31, -5.11, 18.22], [-6.19, -2.53, 18.32], [-8.13, -3.72, 19.03], [-8.21, -1.24, 19.02], [-2.09, -3.83, 7.44], [-2.09, -1.27, 7.44], [-4.18, -5.1, 8.04], [-4.18, -2.55, 7.96], [-10.44, -5.1, 9.58], [-2.09, -2.55, 9.59], [-4.18, -3.81, 10.28], [-4.18, -1.28, 10.28], [-2.09, -3.82, 11.76], [-2.09, -1.28, 11.76], [-4.18, -5.1, 12.49], [-4.18, -2.55, 12.51], [-2.09, -5.1, 13.96], [-2.09, -2.55, 13.97], [-4.15, -3.82, 14.68], [-4.16, -1.26, 14.72], [-2.09, -3.83, 16.23], [-2.09, -1.28, 16.27], [-4.18, -5.12, 16.82], [-4.12, -2.59, 16.87], [-2.15, -5.08, 18.62], [-2.02, -2.61, 18.76], [-4.35, -3.97, 19.01], [-4.16, -1.45, 19.08], [-6.26, -8.93, 7.44], [-6.26, -6.36, 7.44], [-4.18, -0.0, 8.04], [-8.35, -7.64, 7.96], [-2.09, -0.0, 9.58], [-6.26, -7.65, 9.59], [-8.35, -8.91, 10.28], [-8.35, -6.38, 10.28], [-6.26, -8.92, 11.76], [-6.26, -6.37, 11.76], [-4.18, 0.0, 12.49], [-8.35, -7.64, 12.51], [-2.09, 0.0, 13.96], [-6.26, -7.64, 13.97], [-8.35, -8.93, 14.74], [-8.38, -6.37, 14.71], [-6.29, -8.96, 16.25], [-6.29, -6.43, 16.15], [-4.16, -0.02, 16.97], [-8.41, -7.62, 16.94], [-2.12, -0.03, 18.65], [-6.37, -7.65, 18.5], [-8.36, -8.87, 19.12], [-8.32, -6.2, 19.06], [-10.44, -8.93, 7.44], [-10.44, -6.36, 7.44], [-8.35, -0.0, 8.04], [-4.18, -7.64, 7.96], [-6.26, -0.0, 9.58], [-10.44, -7.65, 9.59], [-4.18, -8.91, 10.28], [-4.18, -6.38, 10.28], [-10.44, -8.92, 11.76], [-10.44, -6.37, 11.76], [0.0, 0.0, 12.49], [-4.18, -7.64, 12.51], [-6.26, 0.0, 13.96], [-10.44, -7.64, 13.97], [-4.18, -8.93, 14.71], [-4.16, -6.37, 14.69], [-10.43, -8.9, 16.27], [-10.45, -6.37, 16.25], [-12.52, -10.19, 16.86], [-4.18, -7.66, 16.87], [-6.17, -0.01, 18.58], [-10.47, -7.6, 18.78], [-4.23, -8.92, 19.03], [-4.4, -6.42, 19.0], [-7.79, -0.75, 31.04], [-11.26, -9.26, 28.83], [-4.71, -9.61, 27.65], [-7.76, -0.79, 26.35], [-11.23, -9.31, 25.03], [-4.67, -9.65, 23.67], [-7.72, -0.84, 22.34], [-11.16, -9.33, 21.21], [-1.95, -2.79, 31.04], [-1.24, -1.11, 28.83], [-3.04, -1.46, 27.65], [-1.92, -2.83, 26.35], [-1.2, -1.15, 25.03], [-3.0, -1.5, 23.72], [-1.86, -2.86, 22.41], [-1.2, -1.19, 21.22], [-4.87, -1.77, 31.04], [-4.17, -0.09, 28.83], [-5.97, -0.44, 27.65], [-4.84, -1.81, 26.35], [-4.13, -0.13, 25.03], [-5.93, -0.49, 23.69], [-4.81, -1.85, 22.39], [-4.08, -0.15, 21.28], [-9.88, -5.85, 31.04], [-9.18, -4.17, 28.83], [-2.63, -4.52, 27.65], [-9.85, -5.89, 26.35], [-9.14, -4.2, 25.03], [-2.59, -4.56, 23.71], [-9.82, -5.94, 22.42], [-9.15, -4.26, 21.24], [-4.45, -4.83, 31.04], [-3.75, -3.15, 28.83], [-5.55, -3.5, 27.65], [-4.42, -4.87, 26.35], [-3.72, -3.18, 25.03], [-5.53, -3.55, 23.65], [-4.39, -4.91, 22.34], [-3.63, -3.18, 21.26], [-7.38, -3.81, 31.04], [-6.67, -2.13, 28.83], [-8.47, -2.48, 27.65], [-7.35, -3.85, 26.35], [-6.64, -2.18, 25.02], [-8.43, -2.52, 23.67], [-7.31, -3.89, 22.32], [-6.58, -2.19, 21.13], [-4.04, -7.88, 31.04], [-3.33, -6.2, 28.83], [-5.13, -6.56, 27.65], [-4.01, -7.93, 26.35], [-3.31, -6.24, 25.03], [-5.1, -6.59, 23.65], [-3.98, -7.96, 22.35], [-3.23, -6.28, 21.22], [-6.96, -6.87, 31.04], [-6.25, -5.19, 28.83], [-8.05, -5.54, 27.65], [-6.93, -6.91, 26.35], [-6.22, -5.22, 25.02], [-8.0, -5.57, 23.68], [-6.89, -6.94, 22.34], [-6.21, -5.26, 21.1], [-6.54, -9.92, 31.04], [-5.84, -8.24, 28.83], [-7.64, -8.6, 27.65], [-6.51, -9.97, 26.35], [-5.79, -8.28, 25.02], [-7.59, -8.63, 23.71], [-6.46, -9.99, 22.4], [-5.79, -8.32, 21.17], [-9.46, -8.9, 31.04], [-8.76, -7.22, 28.83], [-10.56, -7.58, 27.65], [-9.44, -8.95, 26.35], [-8.72, -7.26, 25.03], [-10.54, -7.62, 23.71], [-9.4, -9.0, 22.43], [-8.72, -7.32, 21.28]], "largest_force_eV_per_A": 0.05}, "run_times": ["structure search with the learned potential PET-MAD and D3 (176 atoms): 273 s on 16 vCPUs (AMD EPYC).", "r²SCAN+rVV10 relaxation of a slab in our DFT code, 7 runs (80 to 176 atoms): 74 to 1,767 s each on 16 vCPUs (AMD EPYC, Intel Xeon).", "r²SCAN+rVV10 single point of a slab in our DFT code, 7 runs (80 to 176 atoms): 42 to 712 s each on 16 vCPUs (AMD EPYC, Intel Xeon)."]}